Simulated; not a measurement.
{"formula": "Na3OCl", "space_group": "Pm-3m", "property": "point defect", "of": {"defect": "S on Cl's site"}, "method": {"name": "HSE06 supercell at one k-point, with the atoms held where r²SCAN left them after a search in PBEsol, and corrected for its size", "program": "VASP 6.6.1, with our DFT code for the band gap and the permittivities, and pydefect 0.10.1 for the correction", "known_error": "Only two deep acceptors' levels were checked, which were 0.06 and 0.13 eV deeper than measured; it binds localised holes less deeply than our study in r²SCAN, by up to 2 eV in the widest gaps."}, "notes": ["Charges from +1 to −1 were calculated, in a supercell of 50 atoms whose images lie 10.0 Å apart. There, at one mean-value k-point, away from Γ, VASP relaxed nine defect structures with PBEsol, and then, with r²SCAN, the best at each charge that the defect held. A relaxation stops, often at its first step in the second functional, once it is predicted to gain under 4 meV more in the first or 8 meV in the second, and that gain is counted. One that runs out of steps may have up to 50 meV left. The size correction (after Kumagai and Oba) uses a static permittivity of 14.5.", "Only the nearest neighbours are listed, so longer bonds may be left out.", "The remaining notes are on the crystal's structure and ground state.", "The gap in r²SCAN is typically 20 to 30% too narrow, by our tests."], "caution": "Some of these results are doubtful; see the notes after them.", "values": {"host_band_gap_eV": 3.58, "stable_charges": [0, -1], "further_charges_may_be_stable": true, "transition_levels": [{"charges": "0/-1", "above_valence_band_eV": null, "below_conduction_band_eV": null}]}, "structure": {"cell": {"a": 4.466}, "sites": [["Na", "3c", 0, 0.5, 0.5], ["O", "1b", 0.5, 0.5, 0.5], ["Cl", "1a", 0, 0, 0]], "relaxed_in": "r²SCAN", "starting_structure": "a measured one from the Crystallography Open Database"}, "ground_state": {"method": "r²SCAN", "program": "our DFT code", "energy_above_hull_meV_per_atom": 7, "magnetic_order": "none"}, "notes_on_the_results": {"notes": ["VASP then ran HSE06 on three of the defect's structures and on the perfect cell, with the atoms held. Those are the states that were stable in r²SCAN or might become so, and the hybrid hasn't tested any other charge. The valence-band top is the perfect cell's highest level, moved by r²SCAN's step from its k-point to the true top, and the gap of 3.6 eV is HSE06's by our DFT code.", "As the Fermi level rises through the gap, the defect's charge goes from 0 to −1. (0/−1) isn't settled: at a charge of 0, the study in r²SCAN, with self-interaction taken out, traps its hole, and the hybrid binds it less than that study does, and by under 0.6 eV if at all, on a structure from that study. It isn't known whether the defect can turn positive.", "Counting from the valence-band top, the study from r²SCAN's energies, in the same gap, has (0/−1) at 1.35 eV. That study's energy at a charge of 0 isn't plain r²SCAN's, whose self-interaction tends to spread a carrier. The trapped hole's energy is taken from its orbital, as calculated in the same structure without that carrier.", "At a charge of −1, it has 12 Na at 3.02 Å, where Cl had 12 Na at 3.16 Å.", "With self-interaction taken out, the study in r²SCAN traps a hole 1.35 eV from the valence-band top, at a charge of 0. Methods can differ by half an eV or more on such a carrier, even on one structure.", "At a charge of +1 at least one starting structure didn't settle, or rearranged the whole cell, and is left out.", "These further numbers aren't settled. A state at a charge of 0 isn't counted, since a carrier is bound less than in r²SCAN with its self-interaction taken out. If it is counted, then by HSE06's own states, at 0 and −1, (0/−1) lies 0.58 eV above the valence-band top.", "No starting structure put a second hole into the first one's distortion, so a state with two may lie lower than any here, which would deepen its level or add one.", "HSE06 often makes so wide a gap too narrow, by a few tenths of an eV or, in the widest, by over 2 eV, so levels may lie further from one edge or both than is given, and one just inside the true gap may be missed.", "Another form of this crystal is 3 meV per atom lower, so this one may be unstable to a distortion that this supercell can't hold."]}, "run_times": {"this_property": ["Our DFT code, r²SCAN single point, 2 runs (5 atoms): 3 s (500 k-points) and 4 s (5×5×5 k-mesh) on 4 vCPUs (Intel Xeon).", "Our DFT code, HSE06 single point with band energies (5 atoms, 5×5×5 k-mesh, bands at 2 k-points): 6 s on 16 vCPUs (AMD EPYC).", "Our DFT code, r²SCAN single point with band energies (5 atoms, 256 k-points, bands at 4 k-points): 5 s on 4 vCPUs (Intel Xeon).", "Our DFT code, r²SCAN DFPT Γ-point phonons, permittivity and Born charges with their ground state (5 atoms, 256 k-points, further k-points of its own for the field's response): 31 s on 4 vCPUs (AMD EPYC).", "pydefect, finite-size charge corrections, 19 runs: 2 to 4 s each on 4 vCPUs, summing to 53 s.", "Its runs, timed or not, include those on the perfect crystal, and the semilocal search for the defect's structures."]}}